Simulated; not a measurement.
{"material": "amorphous Zn₅₅Sn₂₇In₁₂Ga₆ oxide", "family": "amorphous oxide semiconductors", "design": {"base": "Zn", "second": "In", "second_percent": 12, "third": "Sn", "third_percent": 27, "fourth": "Ga", "fourth_percent": 6}, "nominal_atomic_percent": {"Ga": 2.54, "In": 5.08, "O": 57.63, "Sn": 11.44, "Zn": 23.31}, "method": "One cell of this glass, which learned potentials quenched from the melt and DFT then relaxed. One cell's values scatter about the glass's. Springs kept the hot anions from pairing. So fast a quench leaves more disorder than a real glass has, and the composition may really crystallise or unmix. VASP then calculated the cells in r²SCAN+rVV10 at one k-point, without spin. A cell counts as relaxed if no force is over 0.15 eV/Å. A learned potential proposes how the ions follow a strain or a field, and directions in which it slides are pinned. That can leave one cell's modulus a fifth too high. The moduli are Voigt's averages, an upper bound. Neighbours are counted within 1.32 times the cation's usual distance to its three nearest anions, and their means are over the cations. The mean bond length averages each kind of bond's median. The formation energy is from the elements' crystals and molecules, whose runs had their own cutoff and k-meshes, with no correction. The electrons' responses are plain r²SCAN's. ε∞ is from our DFT code, by perturbation theory on a 3×3×3 mesh, with the cells as VASP had relaxed them. The ions' part of κ is VASP's, with Born charges from a finite field at one k-point. The spectrum is VASP's, of independent electrons on a 3×3×3 mesh, with the empty bands raised by HSE06's shift. Tauc's line is fitted where α is 30,000 to 200,000 per cm, and no gap is given where it ends well below the cells' lowest transitions. The index is at 633 nm, from our DFT code's ε∞, with that spectrum's dispersion.", "check_against_measurements": {"summary": "Against measurements on dense films and bulk glasses of oxides and oxynitrides, this method's mean error, and its root-mean-square error in a change, were: density 1% low and 5% (45 cases); Young's modulus 18% low and 21% (29 cases); index 1% high and 3% (34 cases); dielectric constant κ 3% low and 37% (76 cases); Tauc gap 13% low and 23% (31 cases, and 1 with no value). Over amorphous materials of all sorts, they were 1% high and 2% for 50 bond lengths, and 1% high and 13% for 53 coordination numbers. No formation energy or thermal conductivity was compared. Those cases had ε∞ from VASP's finite field at one k-point, so the index and κ with our DFT code's ε∞ haven't been compared with measurements.", "properties": {"density": {"bar": "met", "least_change_taken_as_resolved": "12%"}, "Young's modulus": {"bar": "missed, with an error in a change of 21% (23% among films), against a bar of 11% and 64% for predicting no change", "least_change_taken_as_resolved": "26%"}, "refractive index": {"bar": "missed, with an error in a change of 4.1% among films, against a bar of 3.5% and 19% for predicting no change", "least_change_taken_as_resolved": "7%"}, "dielectric constant κ": {"bar": "missed, with an error in a change of 37% (45% among films), against a bar of 15% and 90% for predicting no change", "least_change_taken_as_resolved": "57%"}, "mean bond length": {"bar": "missed, with an error in a change of 2.7% among films, against a bar of 2% and 22% for predicting no change", "least_change_taken_as_resolved": "4%"}, "mean coordination number": {"bar": "missed, with an error in a change of 13% (15% among films), against a bar of 10% and 69% for predicting no change", "least_change_taken_as_resolved": "17%"}}}, "atoms_in_the_cell": {"Ga": 3, "In": 5, "O": 57, "Sn": 11, "Zn": 23}, "density_g_per_cm3": 6.053, "youngs_modulus_gpa": 106.029, "mean_coordination": 4.905, "mean_bond_length_angstrom": 2.036, "formation_energy_ev_per_atom": -1.688, "static_dielectric_constant": 14.863, "refractive_index": 2.115, "bulk_modulus_gpa": 93.503, "shear_modulus_gpa": 40.438, "electronic_dielectric_constant": 4.227, "hse06_gap_between_levels_at_gamma_ev": 2.243, "failures": [], "structure_from_the_learned_potential": {"cubic_cell_side_angstrom": 10.749, "positions_angstrom": {"Ga": [[0.047, 10.507, 3.701], [8.085, 1.482, 3.688], [1.595, 1.965, 7.369]], "In": [[0.06, 7.357, 5.448], [5.391, 7.374, 4.528], [7.343, 4.995, 9.229], [8.123, 5.134, 4.265], [5.597, 10.652, 4.617]], "O": [[2.7, 1.472, 1.646], [7.314, 3.077, 10.278], [8.456, 2.192, 1.916], [1.518, 4.764, 9.882], [4.836, 9.851, 2.764], [1.224, 5.913, 4.427], [7.268, 3.163, 3.992], [3.661, 6.196, 10.606], [5.774, 4.415, 1.934], [9.962, 9.28, 8.675], [10.456, 7.667, 0.71], [2.292, 8.621, 1.46], [3.351, 3.959, 3.605], [6.784, 9.524, 8.305], [0.909, 3.012, 2.588], [4.27, 6.789, 2.738], [2.977, 5.503, 7.218], [9.842, 1.223, 4.311], [10.69, 10.632, 1.807], [0.062, 2.878, 7.612], [9.114, 0.721, 10.131], [2.991, 2.782, 8.174], [1.474, 8.385, 6.543], [1.164, 10.23, 10.158], [5.936, 0.396, 0.598], [1.323, 7.38, 9.253], [8.575, 1.632, 7.741], [1.421, 0.201, 7.161], [7.502, 4.3, 7.077], [9.415, 4.583, 9.367], [3.409, 9.095, 8.235], [8.161, 9.022, 0.414], [6.63, 8.904, 5.265], [0.022, 5.852, 6.986], [5.238, 6.987, 6.676], [7.781, 6.865, 8.324], [3.566, 8.416, 4.872], [1.58, 5.396, 1.67], [7.171, 7.729, 2.707], [6.056, 5.412, 4.613], [9.854, 4.181, 4.882], [5.686, 1.546, 8.201], [1.847, 0.162, 4.046], [10.133, 8.919, 4.217], [5.594, 8.162, 0.337], [4.584, 1.698, 3.616], [5.318, 4.515, 8.725], [4.254, 0.203, 6.193], [9.037, 5.267, 2.351], [0.324, 2.458, 10.726], [1.705, 2.74, 5.552], [7.201, 1.009, 5.413], [7.474, 10.529, 3.104], [3.739, 3.392, 10.673], [5.226, 3.248, 5.929], [7.193, 5.987, 0.328], [8.671, 6.895, 5.353]], "Sn": [[5.33, 3.656, 3.816], [1.718, 7.01, 0.413], [2.434, 2.111, 3.712], [5.304, 6.268, 1.072], [1.893, 3.475, 0.74], [1.341, 9.282, 8.377], [9.649, 2.591, 9.25], [10.057, 9.592, 10.741], [6.52, 9.409, 1.646], [6.963, 2.378, 6.81], [3.343, 4.718, 9.048]], "Zn": [[7.575, 1.297, 0.408], [4.164, 1.973, 6.925], [4.547, 0.926, 1.758], [0.184, 5.769, 8.874], [10.296, 1.815, 1.649], [8.222, 8.679, 4.148], [1.916, 10.514, 1.135], [5.415, 5.086, 6.73], [5.379, 2.664, 9.785], [7.063, 8.114, 9.718], [2.727, 5.762, 3.281], [1.48, 4.782, 6.09], [8.701, 6.982, 1.411], [7.692, 4.034, 1.415], [10.257, 2.536, 5.693], [3.352, 7.496, 7.013], [8.868, 5.724, 6.981], [8.465, 10.51, 8.317], [2.572, 9.96, 5.747], [3.284, 8.641, 3.02], [4.976, 10.193, 8.017], [0.044, 4.741, 3.206], [6.894, 8.014, 6.997]]}}, "structure_relaxed_by_dft": {"cubic_cell_side_angstrom": 10.731, "positions_angstrom": {"Ga": [[0.047, 10.483, 3.69], [8.069, 1.476, 3.686], [1.582, 1.959, 7.369]], "In": [[0.058, 7.334, 5.449], [5.406, 7.372, 4.503], [7.324, 4.997, 9.203], [8.098, 5.138, 4.247], [5.566, 10.625, 4.618]], "O": [[2.695, 1.476, 1.641], [7.324, 3.067, 10.247], [8.439, 2.194, 1.913], [1.511, 4.754, 9.868], [4.829, 9.843, 2.75], [1.228, 5.903, 4.428], [7.256, 3.16, 3.992], [3.66, 6.188, 10.585], [5.766, 4.397, 1.924], [9.947, 9.255, 8.652], [10.446, 7.656, 0.71], [2.289, 8.616, 1.453], [3.342, 3.955, 3.596], [6.774, 9.509, 8.285], [0.905, 3.006, 2.593], [4.263, 6.786, 2.728], [3.009, 5.485, 7.201], [9.829, 1.22, 4.315], [10.665, 10.609, 1.799], [0.053, 2.887, 7.614], [9.099, 0.706, 10.111], [2.981, 2.772, 8.188], [1.483, 8.361, 6.529], [1.162, 10.225, 10.131], [5.922, 0.398, 0.585], [1.329, 7.367, 9.237], [8.56, 1.636, 7.719], [1.392, 0.195, 7.145], [7.482, 4.293, 7.061], [9.39, 4.585, 9.368], [3.408, 9.087, 8.238], [8.149, 8.986, 0.424], [6.63, 8.906, 5.256], [0.047, 5.836, 6.98], [5.242, 6.986, 6.658], [7.793, 6.853, 8.31], [3.591, 8.424, 4.859], [1.577, 5.389, 1.67], [7.119, 7.698, 2.717], [6.032, 5.405, 4.598], [9.815, 4.184, 4.886], [5.672, 1.536, 8.189], [1.848, 0.161, 4.038], [10.129, 8.888, 4.209], [5.584, 8.145, 0.327], [4.579, 1.692, 3.618], [5.31, 4.508, 8.717], [4.227, 0.21, 6.185], [9.026, 5.262, 2.345], [0.315, 2.452, 10.708], [1.707, 2.733, 5.552], [7.176, 0.997, 5.401], [7.487, 10.495, 3.082], [3.736, 3.388, 10.672], [5.207, 3.243, 5.919], [7.189, 5.965, 0.328], [8.646, 6.886, 5.351]], "Sn": [[5.319, 3.65, 3.808], [1.719, 7.0, 0.416], [2.435, 2.109, 3.712], [5.3, 6.254, 1.071], [1.884, 3.468, 0.74], [1.341, 9.263, 8.361], [9.613, 2.591, 9.243], [10.039, 9.58, 10.718], [6.507, 9.391, 1.637], [6.942, 2.372, 6.794], [3.337, 4.711, 9.042]], "Zn": [[7.563, 1.291, 0.412], [4.139, 1.976, 6.914], [4.543, 0.933, 1.753], [0.159, 5.776, 8.879], [10.281, 1.814, 1.661], [8.216, 8.673, 4.139], [1.918, 10.51, 1.121], [5.373, 5.083, 6.713], [5.369, 2.649, 9.78], [7.051, 8.102, 9.688], [2.729, 5.768, 3.282], [1.503, 4.766, 6.091], [8.693, 6.968, 1.385], [7.689, 4.028, 1.396], [10.226, 2.54, 5.698], [3.364, 7.492, 7.001], [8.882, 5.663, 6.954], [8.447, 10.494, 8.294], [2.554, 9.942, 5.734], [3.269, 8.639, 3.016], [4.968, 10.191, 8.001], [0.052, 4.738, 3.207], [6.908, 7.992, 6.976]]}}, "run_times": ["r²SCAN response to a field in our DFT code, 4 runs (97 to 104 atoms): 28 to 37 s each on one H100."]}